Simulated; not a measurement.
{"formula": "C15H13ClO5", "space_group": "P-1", "property": "orbital make-up of the electronic states", "method": {"name": "r²SCAN+rVV10, with Löwdin's projections of the states", "program": "our DFT code", "known_error": "In our tests on 61 crystals, our DFT code and VASP agreed within 0.05 eV on a centre and 1 point on a share nine times in ten, but another choice of orbitals often changes a share by 10 to 60% of itself, and typically moves a centre by 0.1 eV, or by 0.3 for an early metal's d and 0.7 for a metal's p."}, "notes": ["Our DFT code projects the states on free atoms' orbitals, made orthogonal by Löwdin's method, and our own script averages over energy, so counts and shares are approximate.", "A shell's centre is the mean energy of the middle 80% of its filled states, over all its element's atoms, and its marks are the means around their 10% and 90% points. Its count includes its share of the bonds, so a formally empty shell has one too.", "What a shell has below the lowest energy that is counted, as in the 2s bands of N, O and F, is left out, so its count can be short.", "Energies are from the valence-band top, and states are counted down to −12 eV. A shell may have gaps between its marks, so its centre is a mean and needn't be a level. Weight in a distant band can pull a mark far out, and the centre too.", "The shares of the highest filled and the lowest empty state are means over any states that are degenerate with them. Those within 0.3 eV can differ, since a flatter band nearby can outweigh that state.", "The rest of the states lies in shells that aren't named, such as most elements' outer s, or in no orbital, as between the atoms.", "The remaining notes are on the crystal's structure and ground state.", "In a crystal of molecules, the gap in r²SCAN+rVV10 was typically 35 to 45% narrower than by G₀W₀ in our tests."], "structure": {"cell": {"a": 6.831, "b": 8.988, "c": 10.893, "alpha": 99.4, "beta": 93.83, "gamma": 94.55}, "sites": [["C", "2i", 0.156, 0.3571, 0.4052], ["C", "2i", 0.1711, 0.268, 0.1748], ["C", "2i", 0.1836, 0.2374, 0.2965], ["C", "2i", 0.2004, 0.1593, 0.074], ["C", "2i", 0.2038, 0.2906, 0.7514], ["C", "2i", 0.2264, 0.0927, 0.3141], ["C", "2i", 0.2436, 0.0138, 0.0917], ["C", "2i", 0.2572, 0.9828, 0.2139], ["C", "2i", 0.2708, 0.9009, 0.985], ["C", "2i", 0.291, 0.7474, 0.9648], ["C", "2i", 0.2989, 0.8294, 0.7835], ["C", "2i", 0.2986, 0.8632, 0.6571], ["C", "2i", 0.3097, 0.7009, 0.8356], ["C", "2i", 0.3314, 0.5445, 0.7733], ["C", "2i", 0.3285, 0.7677, 0.4475], ["H", "2i", 0.066, 0.3115, 0.4719], ["H", "2i", 0.0849, 0.451, 0.375], ["H", "2i", 0.0731, 0.2289, 0.7762], ["H", "2i", 0.1353, 0.3791, 0.1591], ["H", "2i", 0.1884, 0.1861, 0.9806], ["H", "2i", 0.2103, 0.2746, 0.6508], ["H", "2i", 0.2367, 0.066, 0.4079], ["H", "2i", 0.1864, 0.8026, 0.4166], ["H", "2i", 0.2985, 0.4027, 0.4543], ["H", "2i", 0.2948, 0.8728, 0.2305], ["H", "2i", 0.3364, 0.2531, 0.7932], ["H", "2i", 0.3587, 0.6611, 0.3928], ["H", "2i", 0.4445, 0.8563, 0.4413], ["O", "2i", 0.188, 0.4482, 0.8008], ["O", "2i", 0.2739, 0.9487, 0.873], ["O", "2i", 0.2761, 0.9876, 0.6311], ["O", "2i", 0.3251, 0.7411, 0.5741], ["O", "2i", 0.4621, 0.5077, 0.7087], ["Cl", "2i", 0.2953, 0.6297, 0.0731]], "relaxed_in": "r²SCAN+rVV10", "starting_structure": "a measured one from the Crystallography Open Database"}, "values": {"filled_shells": {"C 2p": {"electrons_per_atom": 2.6, "centre_eV": -5.35, "lower_mark_eV": -9.6, "upper_mark_eV": -1.5}, "H 1s": {"electrons_per_atom": 0.7, "centre_eV": -5.56, "lower_mark_eV": -9.9, "upper_mark_eV": -3.0}, "O 2p": {"electrons_per_atom": 4.3, "centre_eV": -4.69, "lower_mark_eV": -8.3, "upper_mark_eV": -1.7}, "Cl 3p": {"electrons_per_atom": 5.0, "centre_eV": -3.96, "lower_mark_eV": -7.4, "upper_mark_eV": -1.9}}, "shares_within_0.3_eV_of_the_valence_band_top_percent": {"C 2p": 86, "O 2p": 6, "Cl 3p": 6, "H 1s": 2, "the rest": 1}, "shares_within_0.3_eV_of_the_conduction_band_bottom_percent": {"C 2p": 68, "O 2p": 27, "H 1s": 1, "the rest": 4}, "shares_of_the_highest_filled_state_percent": {"C 2p": 83, "O 2p": 9, "Cl 3p": 5, "H 1s": 1, "the rest": 1}, "shares_of_the_lowest_empty_state_percent": {"C 2p": 68, "O 2p": 25, "H 1s": 2, "the rest": 4}}, "ground_state": {"method": "r²SCAN+rVV10", "program": "our DFT code", "energy_above_hull_meV_per_atom": 255, "magnetic_order": "none"}, "notes_on_the_results": {"notes": ["The remaining notes are on the crystal's structure and ground state.", "Its volume ends 10% smaller than in the measured structure from which it began. The calculation leaves out thermal and zero-point expansion."]}, "run_times": {"this_property": ["Our DFT code, r²SCAN+rVV10 single point with density of states (68 atoms, 36 k-points, 336-point k-mesh for the density of states): 2.5 min on 16 vCPUs (AMD EPYC)."]}}